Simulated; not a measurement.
{"formula": "C8H11Cl2N3O4", "space_group": "P-1", "property": "orbital make-up of the electronic states", "method": {"name": "r²SCAN+rVV10, with Löwdin's projections of the states", "program": "our DFT code", "known_error": "In our tests on 61 crystals, our DFT code and VASP agreed within 0.05 eV on a centre and 1 point on a share nine times in ten, but another choice of orbitals often changes a share by 10 to 60% of itself, and typically moves a centre by 0.1 eV, or by 0.3 for an early metal's d and 0.7 for a metal's p."}, "notes": ["Our DFT code projects the states on free atoms' orbitals, made orthogonal by Löwdin's method, and our own script averages over energy, so counts and shares are approximate.", "A shell's centre is the mean energy of the middle 80% of its filled states, over all its element's atoms, and its marks are the means around their 10% and 90% points. Its count includes its share of the bonds, so a formally empty shell has one too.", "Energies are from the valence-band top, and states are counted down to −12 eV. A shell may have gaps between its marks, so its centre is a mean and needn't be a level. Weight in a distant band can pull a mark far out, and the centre too.", "The shares of the highest filled and the lowest empty state are means over any states that are degenerate with them. Those within 0.3 eV can differ, since a flatter band nearby can outweigh that state.", "The rest of the states lies in shells that aren't named, such as most elements' outer s, or in no orbital, as between the atoms.", "The remaining notes are on the crystal's structure and ground state.", "In a crystal of molecules, the gap in r²SCAN+rVV10 was typically 35 to 45% narrower than by G₀W₀ in our tests."], "caution": "Some of these results are doubtful; see the notes after them.", "values": {"filled_shells": {"C 2p": {"electrons_per_atom": 2.4, "centre_eV": -5.74, "lower_mark_eV": -9.3, "upper_mark_eV": -2.1}, "H 1s": {"electrons_per_atom": 0.6, "centre_eV": -6.02, "lower_mark_eV": -10.0, "upper_mark_eV": -2.7}, "O 2p": {"electrons_per_atom": 4.4, "centre_eV": -3.66, "lower_mark_eV": -7.7, "upper_mark_eV": -0.7}, "N 2p": {"electrons_per_atom": 3.9, "centre_eV": -5.01, "lower_mark_eV": -10.3, "upper_mark_eV": -0.8}, "Cl 3p": {"electrons_per_atom": 5.1, "centre_eV": -2.77, "lower_mark_eV": -6.2, "upper_mark_eV": -1.4}}, "shares_within_0.3_eV_of_the_valence_band_top_percent": {"N 2p": 44, "C 2p": 42, "O 2p": 11, "H 1s": 1, "the rest": 1}, "shares_within_0.3_eV_of_the_conduction_band_bottom_percent": {"C 2p": 48, "N 2p": 13, "Cl 3p": 12, "O 2p": 12, "H 1s": 2, "the rest": 13}, "shares_of_the_highest_filled_state_percent": {"N 2p": 49, "C 2p": 39, "O 2p": 9, "Cl 3p": 1, "H 1s": 1, "the rest": 1}, "shares_of_the_lowest_empty_state_percent": {"C 2p": 47, "Cl 3p": 14, "O 2p": 12, "N 2p": 11, "H 1s": 1, "the rest": 15}}, "structure": {"cell": {"a": 6.636, "b": 8.526, "c": 10.945, "alpha": 67.42, "beta": 87.95, "gamma": 87.43}, "sites": [["C", "2i", 0.0148, -0.0063, 0.1818], ["C", "2i", 0.1229, 0.7444, 0.9636], ["C", "2i", 0.1225, 0.7253, 0.334], ["C", "2i", 0.1931, 0.1738, 0.9954], ["C", "2i", 0.1898, 0.0203, 0.1071], ["C", "2i", 0.2848, 0.1922, 0.4092], ["C", "2i", 0.3657, 0.3576, 0.8056], ["C", "2i", 0.4172, 0.1964, 0.2892], ["H", "2i", 0.0598, 0.6318, 0.424], ["H", "2i", 0.145, 0.6711, 0.2588], ["H", "2i", 0.2691, 0.9075, 0.7906], ["H", "2i", 0.2629, 0.7708, 0.3556], ["H", "2i", 0.2598, 0.3548, 0.7328], ["H", "2i", 0.2679, 0.5229, 0.0732], ["H", "2i", 0.3303, 0.4659, 0.8327], ["H", "2i", 0.3189, 0.9334, 0.1304], ["H", "2i", 0.2938, 0.0698, 0.4915], ["H", "2i", 0.4068, 0.6596, 0.9353], ["H", "2i", 0.5192, 0.3629, 0.7673], ["O", "2i", 0.0272, 0.1386, 0.7091], ["O", "2i", 0.3598, 0.2012, 0.9208], ["O", "2i", 0.3866, 0.3138, 0.1798], ["O", "2i", 0.4505, 0.921, 0.6836], ["N", "2i", 0.0433, 0.2886, 0.9596], ["N", "2i", 0.1405, 0.8901, 0.8543], ["N", "2i", 0.2784, 0.6351, 0.9941], ["Cl", "2i", 0.0272, 0.2447, 0.3671], ["Cl", "2i", 0.3866, 0.341, 0.4691]], "relaxed_in": "r²SCAN+rVV10", "starting_structure": "a measured one from the Crystallography Open Database"}, "ground_state": {"method": "r²SCAN+rVV10", "program": "our DFT code", "energy_above_hull_meV_per_atom": 266, "magnetic_order": "none"}, "notes_on_the_results": {"notes": ["What a shell has below the lowest energy that is counted, as in the 2s bands of N, O and F, is left out, so its count can be short. That limit may run through a band here, so the marks and centres of H 1s and N 2p may depend on it.", "The remaining notes are on the crystal's structure and ground state.", "Its volume ends 7% smaller than in the measured structure from which it began. The calculation leaves out thermal and zero-point expansion."]}, "run_times": {"this_property": ["Our DFT code, r²SCAN+rVV10 single point with density of states (56 atoms, 48 k-points, 378-point k-mesh for the density of states): 4.3 min on 16 vCPUs (Intel Xeon)."]}}